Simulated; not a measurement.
{"formula": "BaCa2Si3O9", "space_group": "P-1", "property": "Bader charges", "method": {"name": "r²SCAN, with Bader's analysis of the density", "program": "our DFT code", "known_error": "In our tests on over 100 crystals, our DFT code's and VASP's mean charges of an element differed by 0.01 e in the median, and by about 0.3 e at most, in perchlorates, where our DFT code's match a calculation with all the electrons."}, "notes": ["Sites are numbered by element in the order of the structure's list, and are given only where an element's atoms differ by 0.05 e or more.", "A Bader charge is not an oxidation state: in a salt it's usually smaller, and in an alloy it also counts how the atoms share the space.", "Our own script averages the atoms' charges, and gives any maximum of the density on a bond between two like atoms of a non-metal or metalloid to those atoms.", "The remaining notes are on the crystal's structure and ground state.", "The gap in r²SCAN is typically 20 to 30% too narrow, by our tests."], "values": {"mean_charges_e": {"Ba": 1.65, "Ca": 1.65, "Si": 3.3, "O": -1.65}, "charges_of_unlike_sites_e": {"O1": -1.62, "O2": -1.7, "O3": -1.63, "O4": -1.62, "O5": -1.63, "O6": -1.63, "O7": -1.62, "O8": -1.7, "O9": -1.7}, "mean_basin_volumes_Å3": {"Ba": 23.9, "Ca": 12.0, "Si": 2.8, "O": 15.9}}, "structure": {"cell": {"a": 6.693, "b": 6.759, "c": 9.622, "alpha": 88.28, "beta": 69.79, "gamma": 77.73}, "sites": [["Ba", "2i", 0.1691, 0.4515, 0.1514], ["Ca", "2i", 0.2261, 0.9379, 0.8277], ["Ca", "2i", 0.2749, 0.2208, 0.4891], ["Si", "2i", 0.2306, 0.7351, 0.4809], ["Si", "2i", 0.2917, 0.9413, 0.1951], ["Si", "2i", 0.3766, 0.4036, 0.7764], ["O", "2i", 0.0385, 0.6407, 0.5866], ["O", "2i", 0.138, 0.8618, 0.3548], ["O", "2i", 0.1534, 0.0087, 0.0892], ["O", "2i", 0.2275, 0.601, 0.8755], ["O", "2i", 0.2337, 0.2669, 0.7366], ["O", "2i", 0.337, 0.8729, 0.5557], ["O", "2i", 0.4001, 0.1134, 0.2328], ["O", "2i", 0.4252, 0.5454, 0.3722], ["O", "2i", 0.4826, 0.7298, 0.1242]], "relaxed_in": "r²SCAN", "starting_structure": "a measured one from the Crystallography Open Database"}, "ground_state": {"method": "r²SCAN", "program": "our DFT code", "energy_above_hull_meV_per_atom": 0, "magnetic_order": "none"}, "run_times": {"this_property": ["Our DFT code, r²SCAN single point with Bader charges (30 atoms, 120 k-points): 20 s on 16 vCPUs (AMD EPYC)."]}}